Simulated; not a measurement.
{"formula": "BaVS3", "space_group": "Cc", "property": "magnetic ground state among collinear orders", "method": {"name": "r²SCAN", "program": "dft", "known_error": "On insulators without a U in our tests, it told rightly whether a magnet has a net moment or is an antiferromagnet in 124 of 135, missed measured ordered moments by 0.4 μB on average, and gave an order to 9 of 22 that really have none. Its competing phases and elements may have used one too. Put on one zero, their energies agreed within 0.13 meV per atom in nine of ten, but about one magnetic run in fifty ended in another state."}, "notes": ["The moments are spins alone, and a site's is that within a sphere whose radius is about 0.4 of its atom's shortest bond.", "A label such as S3 counts that element's sites, in the structure's order."], "caution": "Some of these results are doubtful; see the notes after them.", "structure": {"cell": {"a": 6.882, "b": 11.819, "c": 5.922, "beta": 99.84}, "sites": [["Ba", "4a", 0, 0.1703, 0], ["V", "4a", 0.0161, 0.457, 0.6855], ["S", "4a", 0.017, 0.2975, 0.5146], ["S", "4a", 0.2461, 0.4381, 0.0302], ["S", "4a", 0.2834, 0.0593, 0.4337]], "relaxed_in": "r²SCAN", "starting_structure": "a calculated one from the Materials Project"}, "values": {"magnetic_order": "ferromagnetic", "kind_of_order_is_decided_in_this_method": false, "net_moment_μB_per_formula_unit": 1.0, "magnetisation_T": 0.098, "site_moments_μB": {"V": 0.9, "S3": -0.04, "S2": -0.03, "S1": -0.05}, "list_of_orders": [{"order": "spins opposed in none of the V–V pairs at 3.13 Å, half at 6.41 Å and half at 6.84 Å", "energy_meV_per_magnetic_atom": -0.1}, {"order": "parallel spins", "energy_meV_per_magnetic_atom": 0}, {"order": "spins opposed in none of the V–V pairs at 3.13 Å, all at 6.41 Å and all at 6.84 Å", "energy_meV_per_magnetic_atom": 1.4}, {"order": "spins opposed in half of the V–V pairs at 3.13 Å, all at 6.41 Å and half at 6.84 Å", "energy_meV_per_magnetic_atom": 19.0}, {"order": "spins opposed in all of the V–V pairs at 3.13 Å, all at 6.41 Å and none at 6.84 Å", "energy_meV_per_magnetic_atom": 34}]}, "ground_state": {"method": "r²SCAN", "program": "dft", "energy_above_hull_meV_per_atom": 6}, "notes_on_the_results": {"notes": ["By their coarse meshes of k-points, the list's energies can be several meV off.", "The crystal's relaxation began in space group C222_1 with 10 atoms in the primitive cell, and didn't keep that symmetry.", "The magnetic order is undecided, since the lowest states are too close to rank with confidence. One of them has opposed spins and no net moment, and the values are for another.", "This is the lowest state found from 26 collinear starts. The list's distances and energies, per V, are from rougher runs with fewer k-points, on one structure close to the final one. The differences below zero are too small for those runs to tell, and the lowest had no final run. In the rougher runs, an opposed order at +1.4 meV per V has a gap in r²SCAN that is 0.20 eV wider than parallel spins'. The list leaves out further states, from +19.7 up.", "Parallel spins gain 150 meV per V by a distortion that changes the crystal's symmetry, to which an opposed order led.", "Without a U, the gap in r²SCAN of a compound with moments on an open d shell can be several times too narrow."]}}